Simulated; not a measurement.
{"formula": "InTiF5", "space_group": "Immm", "property": "Seebeck coefficient against doping and temperature", "of": {"carriers": "holes"}, "method": {"name": "Boltzmann equation at a constant relaxation time, on HSE06's bands with spin–orbit coupling, as our own script fitted them to its levels and r²SCAN's", "program": "The DFT code and BoltzTraP2 26.3.1", "known_error": "In our only tests with gaps over 1 eV in r²SCAN, on three oxides and TiCoSb, whose gaps reach 2.2 eV, it fell short of all 14 measured coefficients, typically by a third."}, "notes": ["BoltzTraP2 interpolated the bands from 136 k-points that symmetry leaves distinct, and misses further points near the edges by about 1 meV.", "Each mass is that of one parabolic band with as many holes and the same conductivity or Seebeck coefficient.", "The values without an axis are for grains of all orientations side by side.", "While one sign of carrier conducts, the coefficient depends on how the relaxation time changes with energy, and not on its length. The second set of values has scattering in proportion to the density of states, which in doped crystals missed measurements by more, nearly always falling short, and sometimes had the wrong sign.", "The highest power factor is sought among the dopings of 10¹⁷ to 10²¹ per cm³ that give the coefficient the carriers' own sign, and leave the Fermi level within 0.5 eV of the gap.", "Doping only moves the Fermi level in the static crystal's bands, which is crude at 10²¹ per cm³. Phonon drag and polarons are left out, and whether the crystal can be so doped or so heated isn't calculated.", "The remaining notes are on the crystal's structure and ground state.", "In our tests on five chlorides and bromides, the gap in r²SCAN with a U was up to 1.5 eV too narrow. We have tested no fluoride, whose gap may be several eV too narrow."], "values": {"net_doping_per_cm3": [1e+18, 1e+19, 1e+20, 1e+21], "seebeck_coefficient_microvolt_per_K": {"300 K": [571, 374, 190, 61], "600 K": [668, 470, 276, 104], "900 K": [715, 517, 320, 132]}, "seebeck_coefficient_with_scattering_by_density_of_states_microvolt_per_K": {"300 K": [505, 309, 129, 32], "600 K": [605, 407, 216, 75], "900 K": [667, 469, 275, 112]}, "seebeck_coefficient_by_axis_microvolt_per_K": {"a": {"300 K": [578, 381, 198, 72], "600 K": [683, 485, 291, 119], "900 K": [732, 533, 336, 148]}, "b": {"300 K": [546, 349, 160, 19], "600 K": [619, 421, 225, 41], "900 K": [655, 457, 259, 60]}, "c": {"300 K": [568, 372, 186, 43], "600 K": [652, 454, 259, 72], "900 K": [688, 489, 292, 94]}}, "conductivity_over_relaxation_time_1e18_per_ohm_m_s": {"300 K": [0.027, 0.27, 2.6, 20], "600 K": [0.022, 0.22, 2.2, 18], "900 K": [0.019, 0.19, 1.9, 16]}, "conductivity_over_relaxation_time_by_axis_1e18_per_ohm_m_s": {"a": {"300 K": [0.046, 0.46, 4.5, 40], "600 K": [0.042, 0.42, 4.1, 38], "900 K": [0.039, 0.39, 3.9, 36]}, "b": {"300 K": [0.0097, 0.096, 0.86, 3.4], "600 K": [0.006, 0.06, 0.55, 2.8], "900 K": [0.004, 0.04, 0.37, 2.2]}, "c": {"300 K": [0.025, 0.25, 2.4, 16], "600 K": [0.019, 0.19, 1.9, 13], "900 K": [0.015, 0.15, 1.5, 11]}}, "fermi_level_below_the_valence_band_top_eV": {"300 K": [-0.11, -0.05, 0.03, 0.16], "600 K": [-0.28, -0.16, -0.03, 0.14], "900 K": [-0.47, -0.29, -0.1, 0.12]}, "conductivity_mass_in_electron_masses": {"300 K": [1.0, 1.1, 1.1, 1.4], "600 K": [1.3, 1.3, 1.3, 1.6], "900 K": [1.5, 1.5, 1.5, 1.7]}, "seebeck_mass_in_electron_masses": {"300 K": [1.8, 1.8, 1.9, 2.1], "600 K": [1.9, 1.9, 2.0, 1.9], "900 K": [1.9, 1.9, 1.8, 1.7]}, "highest_power_factor_over_relaxation_time_1e10_W_per_m_K2_s": {"300 K": 10, "600 K": 23, "900 K": 31}, "doping_at_that_power_factor_per_cm3": {"300 K": 3e+20, "600 K": 4e+20, "900 K": 6e+20}, "seebeck_coefficient_at_that_power_factor_microvolt_per_K": {"300 K": 130, "600 K": 160, "900 K": 177}, "gap_of_these_bands_eV": 2.38}, "structure": {"cell": {"a": 3.913, "b": 7.67, "c": 8.95}, "sites": [["In", "2a", 0, 0, 0], ["Ti", "2c", 0.5, 0.5, 0], ["F", "2d", 0.5, 0, 0.5], ["F", "4h", 0, 0.2421, 0.5], ["F", "4i", 0, 0, 0.2949]], "relaxed_in": "r²SCAN+U (U = 1.4 eV on Ti)", "starting_structure": "a calculated one from the Alexandria database"}, "ground_state": {"method": "r²SCAN+U", "program": "dft", "energy_above_hull_meV_per_atom": 85, "magnetic_order": "none"}, "notes_on_the_results": {"notes": ["The bands are r²SCAN's, corrected by a fit to HSE06's own levels at 60 k-points. Near the edges the fit misses a point that is left out of it by about 1 meV, on average.", "The bands have a gap of 2.38 eV, against a gap of 1.54 eV in r²SCAN with spin–orbit coupling.", "Within 0.3 eV of their top, the valence bands have maxima at the zone-boundary point k = (0.5, 0, 0.5) (2 valleys). Here k is in the reciprocal axes of the conventional cell. Valleys with a barrier of under 15 meV between them count as one.", "The remaining notes are on the crystal's structure and ground state.", "The crystal's relaxation began in space group Imm2 with 7 atoms in the primitive cell, and ended within 0.03 Å of the higher symmetry of space group Immm."]}, "run_times": {"this_property": ["r²SCAN single point, 2 runs (7 atoms): 6 s (81 k-points) and 11 s (320 k-points) on 4 vCPUs (AMD EPYC).", "r²SCAN single point with band energies, 3 runs (7 atoms, 81 k-points): from 9 s (bands at 34 k-points) to 14 s (bands at 102 k-points) on 4 vCPUs (AMD EPYC), summing to 33 s.", "r²SCAN+SOC single point with band energies, 2 runs (7 atoms, 81 k-points): 8 s (bands at 59 k-points) and 16 s (bands at 101 k-points) on 16 vCPUs (AMD EPYC).", "r²SCAN+SOC single point with band energies, 2 runs (7 atoms, 81 k-points): 17 s (bands at 12 k-points) and 18 s (bands at 19 k-points) on 4 vCPUs (AMD EPYC).", "Gaussian-process model of a hybrid's correction to the bands, 3 runs: 1 to 2 s each on 4 vCPUs (AMD EPYC), summing to 4 s.", "HSE06+SOC single point with band energies, 2 runs (7 atoms, 45 k-points, light settings): 65 s (bands at 28 k-points) and 72 s (bands at 20 k-points) on 16 vCPUs (AMD EPYC).", "BoltzTraP2, band interpolation and Boltzmann transport (7 atoms, 4 bands, 136 irreducible k-points): 4 s on 4 vCPUs (AMD EPYC).", "BoltzTraP2, band interpolation and search for valleys (7 atoms, 4 bands, 136 irreducible k-points): 3 s on 4 vCPUs (AMD EPYC).", "Together these used 49 vCPU-minutes."]}}